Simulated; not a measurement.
{"formula": "Rb3PdBr6", "space_group": "P2_1/c", "property": "electric field gradients and quadrupole couplings", "method": {"name": "r²SCAN+rVV10", "program": "dft", "known_error": "In our tests on 74 crystals, none a known magnet or with a U, 83 quadrupole couplings lay typically 10% from the measured ones, but small ones can be far off, and in four salts with nearly degenerate d orbitals Fe's Mössbauer splittings were mostly 1.6 to 3 times too large."}, "notes": ["The gradients are for atoms at rest. Vzz is the tensor's principal value of largest size. A coupling is the size of eQVzz/h, for the isotope's tabulated quadrupole moment Q (Stone, IAEA, INDC(NDS)-0833, 2021). A site's number counts its element's sites in the structure's order.", "The gradients are those of the magnetic state, whose order, uneven filling of the orbitals or slight distortion can give a site a gradient or an asymmetry that the structure's symmetry forbids. Where it makes a site's atoms differ, the largest is given. An NQR line leaves out the hyperfine field of that order, which would split it.", "The remaining notes are on the crystal's structure and ground state.", "Without a U, the gap in r²SCAN+rVV10 of a compound with moments on an open d shell can be several times too narrow.", "r²SCAN+rVV10 can choose the wrong magnetic order, or give one to a crystal that really has none."], "caution": "Some of these results are doubtful; see the notes after them.", "values": {"sites": {"Rb1": {"Vzz_1e21_V_per_m2": -3.64, "asymmetry": 0.63, "isotope": "87Rb", "quadrupole_coupling_size_MHz": 11.7, "highest_NQR_line_MHz": 6.25}, "Rb2": {"Vzz_1e21_V_per_m2": -2.08, "asymmetry": 0.91, "isotope": "87Rb", "quadrupole_coupling_size_MHz": 6.7, "highest_NQR_line_MHz": 3.78}, "Pd": {"Vzz_1e21_V_per_m2": null}, "Br1": {"Vzz_1e21_V_per_m2": 46.0, "asymmetry": 0.01, "Vzz_axis": "towards a neighbouring Pd", "isotope": "79Br", "quadrupole_coupling_size_MHz": 344, "highest_NQR_line_MHz": 172}, "Br2": {"Vzz_1e21_V_per_m2": 26.7, "asymmetry": 0.12, "Vzz_axis": "towards a neighbouring Pd", "isotope": "79Br", "quadrupole_coupling_size_MHz": 199, "highest_NQR_line_MHz": 99.7}, "Br3": {"Vzz_1e21_V_per_m2": 45.0, "asymmetry": 0.04, "Vzz_axis": "towards a neighbouring Pd", "isotope": "79Br", "quadrupole_coupling_size_MHz": 336, "highest_NQR_line_MHz": 168}}}, "structure": {"cell": {"a": 7.376, "b": 8.53, "c": 13.284, "beta": 123.56}, "sites": [["Rb", "2a", 0, 0, 0], ["Rb", "4e", 0.2169, 0.0946, 0.7589], ["Pd", "2d", 0.5, 0, 0.5], ["Br", "4e", 0.1702, 0.1456, 0.4583], ["Br", "4e", 0.2904, 0.718, 0.442], ["Br", "4e", 0.387, 0.0293, 0.2865]], "relaxed_in": "r²SCAN+rVV10", "starting_structure": "a calculated one from the Alexandria database"}, "ground_state": {"method": "r²SCAN+rVV10", "program": "dft", "energy_above_hull_meV_per_atom": 74, "magnetic_order": "antiferromagnetic"}, "notes_on_the_results": {"notes": ["In 10²¹ V/m², Vzz comes out as −10.9 (asymmetry 0.07) at Pd. That isn't given as a value, since it's what is left of large parts that cancel, on which our codes have disagreed.", "By Löwdin's projections, Br1's p orbital along the axis of Vzz holds 1.56 electrons, and the two across it 1.96 each on average; Br2's p orbital along the axis of Vzz holds 1.72 electrons, and the two across it 1.95 each on average; Br3's p orbital along the axis of Vzz holds 1.57 electrons, and the two across it 1.96 each on average. These counts move charge from anions to cations, so they compare only between sites with like neighbours, and to about 0.03 electron. In our tests such counts followed large changes of a gradient, but not always those of about 10%.", "Where the asymmetry is near 1, Vzz's sign and axis say little.", "The remaining notes are on the crystal's structure and ground state.", "The spins lie 7.4 Å or more apart and hardly couple, so they would be paramagnetic at all but the lowest temperatures."]}, "run_times": {"this_property": ["r²SCAN+rVV10 single point with electric field gradients (40 atoms, 32 k-points, spin-polarised): 73 s on 16 vCPUs (AMD EPYC).", "r²SCAN+rVV10 single point (40 atoms, 32 k-points, spin-polarised): 1.7 min on 16 vCPUs (AMD EPYC).", "Together these used 47 vCPU-minutes."]}}